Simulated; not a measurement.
{"formula": "Ta3Nb3Ru2", "space_group": "Immm", "property": "orbital make-up of the electronic states", "method": {"name": "r²SCAN, with Löwdin's projections of the states", "program": "our DFT code", "known_error": "In our tests on 61 crystals, our DFT code and VASP agreed within 0.05 eV on a centre and 1 point on a share nine times in ten, but another choice of orbitals often changes a share by 10 to 60% of itself, and typically moves a centre by 0.1 eV, or by 0.3 for an early metal's d and 0.7 for a metal's p."}, "notes": ["Our DFT code projects the states on free atoms' orbitals, made orthogonal by Löwdin's method, and our own script averages over energy, so counts and shares are approximate.", "A shell's centre is the mean energy of the middle 80% of its filled states, over all its element's atoms, and its marks are the means around their 10% and 90% points. Its count includes its share of the bonds, so a formally empty shell has one too.", "Energies are from the Fermi level, and states are counted down to −12 eV, or −17 for Ta 5d and Nb 4d. A shell may have gaps between its marks, so its centre is a mean and needn't be a level. Weight in a distant band can pull a mark far out, and the centre too.", "Densities of states are of both spins, and are converged to about 5%, except beside narrow peaks and in dips. Those at the Fermi level are averaged over about 0.1 eV, so beside a steep edge they take in its tail.", "The rest of the states lies in shells that aren't named, such as most elements' outer s, or in no orbital, as between the atoms. Most metals' empty p shells aren't projected on, so their neighbours' counts and shares take in part of that weight.", "These states are calculated without spin–orbit coupling, which would split Ta 5d."], "structure": {"cell": {"a": 4.544, "b": 4.543, "c": 13.048}, "sites": [["Ta", "2a", 0, 0, 0], ["Ta", "4j", 0.5, 0, 0.3709], ["Nb", "2c", 0.5, 0.5, 0], ["Nb", "4j", 0.5, 0, 0.1276], ["Ru", "4i", 0, 0, 0.2498]], "relaxed_in": "r²SCAN", "starting_structure": "a calculated one from the Alexandria database"}, "values": {"filled_shells": {"Ta 5d": {"electrons_per_atom": 3.9, "centre_eV": -2.39, "lower_mark_eV": -4.4, "upper_mark_eV": -0.7}, "Nb 4d": {"electrons_per_atom": 4.2, "centre_eV": -2.38, "lower_mark_eV": -4.5, "upper_mark_eV": -0.7}, "Ru 4d": {"electrons_per_atom": 7.3, "centre_eV": -3.16, "lower_mark_eV": -4.7, "upper_mark_eV": -1.4}}, "states_at_the_fermi_level_per_eV_per_atom": 0.42, "mean_states_per_eV_per_atom_in_ranges_from_the_fermi_level": {"−1.5 to 0 eV": 0.87, "−0.3 to 0 eV": 0.45, "0 to 0.3 eV": 0.56, "0 to 1.5 eV": 0.91}, "shares_at_the_fermi_level_percent": {"Nb 4d": 33, "Ta 5d": 32, "Ru 4d": 21, "the rest": 14}, "states_at_the_fermi_level_per_eV_per_atom_of_its_element": {"Ta 5d": 0.35, "Nb 4d": 0.37, "Ru 4d": 0.35}}, "ground_state": {"method": "r²SCAN", "program": "our DFT code", "energy_above_hull_meV_per_atom": 30, "magnetic_order": "none"}, "notes_on_the_results": {"notes": ["Within 1.5 eV of the Fermi level the density of states, per eV and atom and averaged over about 0.1 eV, is highest (1.30) at the upper end of that range. Within 1.5 eV of the Fermi level it is lowest (0.42) at the Fermi level."]}, "run_times": {"this_property": ["Our DFT code, r²SCAN single point with density of states (8 atoms, 8×8×8 k-mesh, 15×15×15 k-mesh for the density of states): 24 s on 16 vCPUs (AMD EPYC)."]}}